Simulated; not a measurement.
{"formula": "Ni4Fe4PdS8", "space_group": "F-43m", "property": "a calculation that gave no result", "of": {"calculation": "magnetocrystalline anisotropy", "settings": {"functional": "r2SCAN", "self-consistent": false}}, "method": {"name": "magnetocrystalline anisotropy, for the crystal as relaxed in r²SCAN", "program": "dft"}, "notes": ["The remaining notes are on the crystal's structure and ground state.", "r²SCAN can give a metal moments that are too large, or that the real one lacks, and can choose the wrong order."], "caution": "The crystal's structure or ground state is in some doubt; see the notes after the results.", "structure": {"cell": {"a": 10.3}, "sites": [["Ni", "16e", 0.3722, 0.3722, 0.3722], ["Fe", "16e", 0.6236, 0.6236, 0.6236], ["Pd", "4a", 0, 0, 0], ["S", "4c", 0.25, 0.25, 0.25], ["S", "4d", 0.75, 0.75, 0.75], ["S", "24f", 0.247, 0, 0]], "relaxed_in": "r²SCAN", "starting_structure": "a calculated one from the Alexandria database"}, "ground_state": {"method": "r²SCAN", "program": "dft", "energy_above_hull_meV_per_atom": 7, "magnetic_order": "antiferromagnetic"}, "notes_on_the_results": {"notes": ["The anisotropy is not settled, since spin–orbit coupling cants the spins or mixes the levels too strongly for second variation to hold. Second variation gives K = −73.98 MJ/m³, which isn't given as a value. Spin–orbit coupling is added to the collinear state by second variation. In r²SCAN the spin moments within atomic spheres are Ni ±0.18; Fe ±2.94; S3 ±0.08 and 0.00 μB. The finest k-mesh has 1,000 points, with 153 empty bands and a smearing of 0.1 eV.", "The remaining notes are on the crystal's structure and ground state.", "In its magnetic order, a distortion strains the crystal by up to 0.9% and shifts atoms by up to 0.07 Å, which is averaged out in the structure that is given."]}, "run_times": {"this_calculation": ["r²SCAN single point with force-theorem magnetic anisotropy, 2 runs (17 atoms, 5×5×5 k-mesh, spin-polarised): 2.4 min and 5.4 min (10×10×10 k-mesh for the non-self-consistent bands) on 16 vCPUs (AMD EPYC).", "pymatgen, Ewald sums of magnetic dipoles: 1 s on 4 vCPUs (AMD EPYC).", "Together these used 2.1 vCPU-hours."]}}